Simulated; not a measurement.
{"formula": "MgZnSe2", "space_group": "Cm", "property": "doping limits", "method": {"name": "r²SCAN+rVV10 supercells of the charged native defects, at one k-point, corrected for their size, and set against HSE06's band edges", "program": "VASP 6.6.1, with our DFT code for the band edges and the permittivity, and pydefect 0.10.1 for the correction", "known_error": "Where two crystals' limits differed by 0.75 eV or more, the one with the lower value had reached the higher measured carrier density in 26 of 26 p-type pairs, mostly against three oxides, and 36 of 47 n-type ones, and in wide gaps the limits can be too hopeful by 0.7 eV or more."}, "notes": ["A limit is the Fermi level at which the first of these native defects costs nothing, and says nothing of whether a dopant dissolves or is shallow.", "The remaining notes are on the crystal's structure and ground state.", "The gap in r²SCAN+rVV10 is typically 20 to 30% too narrow, by our tests."], "caution": "Some of these results are doubtful; see the notes after them.", "structure": {"cell": {"a": 13.558, "b": 4.078, "c": 7.106, "beta": 99.82}, "sites": [["Mg", "2a", 0, 0, 0], ["Mg", "2a", 0.2461, 0, 0.7402], ["Zn", "2a", 0.4944, 0, 0.492], ["Zn", "2a", 0.7483, 0, 0.2495], ["Se", "2a", 0.1913, 0, 0.0683], ["Se", "2a", 0.4371, 0, 0.8005], ["Se", "2a", 0.6781, 0, 0.5452], ["Se", "2a", 0.932, 0, 0.3161]], "relaxed_in": "r²SCAN+rVV10", "starting_structure": "a calculated one from the Alexandria database"}, "values": {"host_band_gap_eV": 3.0, "p_type_limit_above_valence_band_eV": -0.03, "n_type_limit_below_conduction_band_eV": -0.07, "growth_for_these_limits": "the best for each doping"}, "ground_state": {"method": "r²SCAN+rVV10", "program": "our DFT code", "energy_above_hull_meV_per_atom": 26, "magnetic_order": "none"}, "notes_on_the_results": {"notes": ["The limits are from vacancies of Mg, Zn and Se; interstitial Mg, Zn and Se; the antisites Se on Mg, Se on Zn, Mg on Se and Zn on Se. Of the sites of Se, only three were calculated. Net charges are in brackets, with any spin. With its electrons paired, each is taken at its usual charges, or, if it has none, at growing charges of both signs, up to one that is too great for it, and beyond 4 only as far as its ions' full charges lead. Unpaired electrons are tried where one of those states has a level for them. A listed state needn't be the defect's stable one anywhere in the gap, and at a high charge may include carriers that the host traps beside it. The supercell has 48 atoms, and its images lie 10.8 Å apart. There, at one mean-value k-point, away from Γ, VASP relaxed 103 defect structures with PBEsol, and then, with r²SCAN+rVV10, each defect's best at each charge that it held. A relaxation stops, often at its first step in the second functional, once it is predicted to gain under 4 meV more in the first or 8 meV in the second, and that gain is counted. One that runs out of steps may have up to 50 meV left. The size correction (after Kumagai and Oba) uses a static permittivity of 7.8 to 8.1 by axis.", "Aligned by the mean electrostatic potential, HSE06's valence-band top lies 0.34 eV below r²SCAN+rVV10's, and its conduction-band bottom 0.16 eV above r²SCAN+rVV10's, whose gap is 2.49 eV with the supercell's settings. The chemical potentials are bounded by the crystal's competing phases, calculated in our DFT code with r²SCAN+rVV10 at 0 K. Any lower form of its own formula is ignored. These energies put the crystal 26 meV per atom above its competing phases of other formulas, which is within the functional's error, so it is taken as level with them, which narrows the chemical potentials' range or fixes them.", "p-type limit: −0.03 eV, counted from the valence-band top into the gap, and so inside the band. Only with the Fermi level there would interstitial Mg (2+) cost nothing. In a gap this wide, the error in that edge leaves it open whether p-type doping is hindered. This is with chemical potentials, counted from the elements at 0 K, of −2.88 eV for Mg, −1.59 eV for Zn and −0.07 eV for Se, in equilibrium with solid MgSe from the Materials Project, solid ZnSe from the Materials Project and solid MgSe₂ from the Materials Project.", "In that growth, with the Fermi level at the valence-band top, the formation energies, in the order in which the donors would pin it, are 0.07 eV for interstitial Mg (2+), 0.09 eV for interstitial Zn (2+), 0.56 eV for Se on Mg (2+), 0.73 eV for Se on Zn (2+), 0.82 eV for the Se vacancy (2+), 2.88 eV for Zn on Se (4+), 3.09 eV for Mg on Se (4+), 0.92 eV for Se on Mg (+, spin 1/2), 3.03 eV for Zn on Se (3+, spin 1/2), 1.05 eV for Se on Zn (+, spin 1/2), 3.28 eV for Mg on Se (3+, spin 1/2), 3.01 eV for Zn on Se (2+), 3.82 eV for Mg on Se (2+), 2.52 eV for interstitial Zn (+, spin 1/2), 4.41 eV for Zn on Se (+, spin 1/2) and 5.45 eV for Mg on Se (+, spin 1/2). Where a defect costs more at a greater charge, by these energies it never takes that charge with the Fermi level in the gap. For a lower form of Mg on Se (4+) there is only a rough estimate from PBEsol, by which it would pin the Fermi level later. Interstitial Mg (2+) has 4 Se at 2.48 Å.", "n-type limit: −0.07 eV, counted from the conduction-band bottom into the gap, and so inside the band. Only with the Fermi level there would the Mg vacancy (2−) cost nothing. In a gap this wide, the error in that edge leaves it open whether n-type doping is hindered. This is with chemical potentials, counted from the elements at 0 K, of −1.29 eV for Mg, 0.00 eV for Zn and −1.66 eV for Se, in equilibrium with elemental Zn, solid MgSe from the Materials Project and solid ZnSe from the Materials Project.", "In that growth, with the Fermi level at the conduction-band bottom, the formation energies, in the order in which the acceptors would pin it, are 0.13 eV for the Mg vacancy (2−), 0.21 eV for the Zn vacancy (2−), 1.97 eV for the Se vacancy (2−), 2.55 eV for Zn on Se (2−), 5.16 eV for Zn on Se (4−), 4.03 eV for Zn on Se (3−, spin 1/2), 2.89 eV for interstitial Se (2−), 6.20 eV for Mg on Se (4−), 3.25 eV for Se on Mg (2−), 5.12 eV for Mg on Se (3−, spin 1/2), 4.07 eV for Mg on Se (2−), 2.19 eV for the Mg vacancy (−, spin 1/2), 2.20 eV for the Se vacancy (−, spin 1/2), 2.29 eV for the Zn vacancy (−, spin 1/2), 2.57 eV for Zn on Se (−, spin 1/2), 3.36 eV for interstitial Se (−, spin 1/2), 3.90 eV for Mg on Se (−, spin 1/2) and 3.97 eV for Se on Mg (−, spin 1/2). Where a defect costs more at a greater charge, by these energies it never takes that charge with the Fermi level in the gap. For Se on Mg (4−) there is only a rough estimate from PBEsol, by which it would pin the Fermi level later. Around the Mg vacancy (2−), its 4 nearest Se (at first 2.55 Å away) move about 0.15 Å inwards.", "HSE06 often falls short in a gap this wide. DD-RSH-CAM, a hybrid whose exact exchange follows the crystal's screening in r²SCAN, puts the band edges 3.8 eV apart, by our DFT code and without spin–orbit coupling. With its edges in place of HSE06's, the same defects would give a p-type limit of 0.38 eV and an n-type limit of 0.31 eV. In our tests on four oxides and nitrides, published n-type limits lay within about 0.2 eV of DD-RSH-CAM's, and three p-type ones between the two hybrids'.", "Se on Mg (4+), Se on Mg (3+), Se on Zn (4+) and Se on Zn (3+) are left out, since each doesn't hold that charge here, and takes electrons from the valence band or from distant atoms. Whether a defect holds a charge was tested only in PBEsol or r²SCAN, so a state that is left out might be held with the Fermi level between r²SCAN's band edge and HSE06's. The p-type limit lies beyond r²SCAN's own band edge, so such a state could pin the Fermi level sooner. A hole or an electron in a wide orbital that is made of a band's own states is taken to move with that band's edge from r²SCAN to HSE06. The formation energies above include that change, which is 0.34 eV for the Mg vacancy (−, spin 1/2) and 0.34 eV for the Zn vacancy (−, spin 1/2).", "Another form of this crystal is 2 meV per atom lower, so this one may be unstable to a distortion that this supercell can't hold."]}, "run_times": {"this_property": ["Our DFT code, r²SCAN single point, 2 runs (8 atoms): 10 s (60 k-points) and 20 s (225 k-points) on 4 vCPUs (AMD EPYC).", "Our DFT code, r²SCAN single point with band energies, 3 runs (8 atoms): from 9 s (60 k-points, bands at 5 k-points) to 26 s (96 k-points, bands at 4 k-points) on 4 vCPUs, summing to 60 s.", "Our DFT code, HSE06 single point (8 atoms, 64 k-points): 33 s on 16 vCPUs (AMD EPYC).", "Our DFT code, r²SCAN DFPT Γ-point phonons, permittivity and Born charges with their ground state (8 atoms, 80 k-points, further k-points of its own for the field's response): 43 s on 16 vCPUs (AMD EPYC).", "pydefect, finite-size charge corrections, 137 runs: 2 to 4 s each on 4 vCPUs, summing to 5.4 min.", "Our DFT code, r²SCAN DFPT permittivity and Born charges with their ground state (8 atoms, 80 k-points, further k-points of its own for the field's response): 27 s on 16 vCPUs (AMD EPYC).", "Our DFT code, RPA@r²SCAN dielectric matrix at one q-point with its ground state (8 atoms, 4 k-points, 807 empty bands, 150 eV screening cutoff): 16 s on 16 vCPUs (AMD EPYC).", "Our DFT code, DD-RSH-CAM single point (8 atoms, 64 k-points): 66 s on 16 vCPUs (AMD EPYC).", "Its runs, timed or not, include those on the perfect crystal, and any on an element, but not those behind its hull of competing phases."]}}